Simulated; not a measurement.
{"formula": "HfTi3Sn2C2", "space_group": "P3m1", "property": "relaxed structure and formation energy", "method": {"name": "r²SCAN", "program": "dft", "known_error": "On alloys and other crystals with few anions or none in our tests, it missed measured formation enthalpies by 0.05 eV per atom and volumes by 1.5% on average. Its competing phases and elements may have used any of our builds. Put on one zero, their energies agreed within 0.13 meV per atom in nine of ten, but about one magnetic run in fifty ended in another state."}, "notes": ["A learned potential took the relaxation's first steps, and DFT finished it. No distortion of lower symmetry was looked for, except any that an order of spins or orbitals brings, so the crystal may be unstable against one.", "The values with spin–orbit coupling rest on a further run, with no atom moved. All the others leave it out.", "The hull is built from a list of measured and predicted phases of these elements, in the same method. Most of those were relaxed by a learned potential and then loosely by DFT, which in a few left the potential's cell as it was.", "In our tests the cohesive energies of 22 transition metals missed by 0.4 eV per atom on average, and a compound carries its elements' errors in proportion.", "The states at the Fermi level are averaged over about 0.1 eV.", "A label such as Ti1 counts that element's sites, in the structure's order.", "Our list of phases has no other structure of this formula, so none was compared.", "r²SCAN puts grey tin, the reference for Sn, about 0.1 eV per atom too far below white tin, the metal (against the real difference in Mehl et al., arXiv:2010.07168). So a metal's formation energy can be about 0.1 eV too high for each Sn atom, as our fit to measured intermetallics also finds, with a wide scatter. That changes its energy above the hull only where elemental Sn is a competing phase."], "values": {"formation_energy_eV_per_atom": -0.793, "energy_above_hull_meV_per_atom": 16, "cohesive_energy_eV_per_atom": 6.06, "band_gap_eV": 0.0, "states_at_fermi_level_per_eV_per_atom": 0.44, "unenhanced_sommerfeld_coefficient_mJ_per_K2_per_mol_of_atoms": 1.04, "density_g_per_cm3": 7.81, "volume_Å3_per_atom": 15.52, "magnetic_order": "none", "formation_energy_with_spin_orbit_eV_per_atom": -0.793, "band_gap_with_spin_orbit_eV": 0.0, "states_at_fermi_level_with_spin_orbit_per_eV_per_atom": 0.44, "dimensions_of_bonding": 3, "is_polar": true, "nearest_neighbours_Å": {"Ti–C": 2.15, "Hf–C": 2.25, "Ti–Sn": 2.95}, "neighbours": {"Hf": "3 C at 2.25 Å, 3 Ti at 3.00 Å, 3 Sn at 3.07 Å and 6 Hf at 3.21 Å", "Ti1 and Ti2": "3 C at 2.15 Å, 9 Ti at 2.87 to 3.21 Å and 3 Sn at 2.95 to 2.96 Å", "Ti3": "3 C at 2.15 Å, 3 Sn at 2.96 Å, 3 Hf at 3.00 Å and 6 Ti at 3.21 Å", "Sn1": "6 Ti at 2.96 Å and 6 Sn at 3.21 Å [anticuboctahedron]", "Sn2": "3 Ti at 2.95 Å, 3 Hf at 3.07 Å and 6 Sn at 3.21 Å [anticuboctahedron]", "C1": "6 Ti at 2.15 Å [CTi₆ octahedron, angles 84 to 96°]", "C2": "3 Ti at 2.15 Å and 3 Hf at 2.25 Å [CTi₃Hf₃ octahedron, angles 86 to 97°]"}, "lowest_mixture_of_other_formulas": [{"formula": "Ti2SnC", "space_group": "P6_3/mmc", "share_of_atoms": 0.75, "formation_energy_eV_per_atom": -0.8, "structure_is_from": "the Materials Project"}, {"formula": "Hf2SnC", "space_group": "P6_3/mmc", "share_of_atoms": 0.25, "formation_energy_eV_per_atom": -0.833, "structure_is_from": "the Materials Project"}], "energy_above_that_mixture_meV_per_atom": 16}, "structure": {"cell": {"a": 3.209, "c": 13.924}, "sites": [["Hf", "1a", 0, 0, 0], ["Ti", "1a", 0, 0, 0.3408], ["Ti", "1b", "1/3", "2/3", 0.4984], ["Ti", "1b", "1/3", "2/3", 0.8304], ["Sn", "1a", 0, 0, 0.6646], ["Sn", "1b", "1/3", "2/3", 0.1757], ["C", "1c", "2/3", "1/3", 0.4197], ["C", "1c", "2/3", "1/3", 0.9088]], "relaxed_in": "r²SCAN", "before_relaxation": {"source": "a calculated one from the Open Quantum Materials Database", "space_group": "P3m1", "cell": {"a": 3.219, "c": 13.962}, "sites": [["Hf", "1a", 0, 0, 0], ["Ti", "1a", 0, 0, 0.3414], ["Ti", "1b", "1/3", "2/3", 0.4981], ["Ti", "1b", "1/3", "2/3", 0.8308], ["Sn", "1a", 0, 0, 0.6644], ["Sn", "1b", "1/3", "2/3", 0.1765], ["C", "1c", "2/3", "1/3", 0.4197], ["C", "1c", "2/3", "1/3", 0.9097]]}}, "notes_on_the_results": {"notes": ["Through its 3 C, Hf shares edges with 3 Ti, and corners with 6 Hf (Hf–C–Hf 91°) and 3 Ti. Through their 3 C, Ti1 and Ti2 each share edges with 3 Ti, and corners with 9 Ti (Ti–C–Ti 96 to 180°). Through its 3 C, Ti3 shares edges with 3 Hf, and corners with 3 Hf and 6 Ti (Ti–C–Ti 97°). That count leaves out Sn.", "The formation energy is relative to hcp Hf, ω-Ti (lower in r²SCAN than its usual form), grey Sn and graphite.", "No lower state came from starting with parallel or opposed spins."]}, "run_times": {"relaxation_and_ground_state": ["The learned potential PET-MAD, first guess at the structure, which DFT may not use (8 atoms): 13 s on 4 vCPUs (AMD EPYC).", "r²SCAN single point, 10 runs: from 8 s (8 atoms, 288 k-points, light settings) to 32 s (16 atoms, 144 k-points, spin-polarised, light settings) on 4 vCPUs (AMD EPYC), summing to 3.0 min.", "r²SCAN single point (16 atoms, 144 k-points, spin-polarised, light settings): 18 s on 16 vCPUs (AMD EPYC).", "r²SCAN relaxation, 2 runs (8 atoms): 12 s (432 k-points, 6 steps) and 19 s (900 k-points, 5 steps) on 16 vCPUs (AMD EPYC).", "r²SCAN single point with band energies (8 atoms, 432 k-points, bands at 221 k-points): 17 s on 16 vCPUs (AMD EPYC).", "r²SCAN single point with density of states (8 atoms, 225 k-points, 1,800-point k-mesh for the density of states): 22 s on 4 vCPUs (AMD EPYC).", "r²SCAN+SOC single point with density of states (8 atoms, 225 k-points, 1,800-point k-mesh for the density of states): 25 s on 16 vCPUs (AMD EPYC).", "Together these used 39 vCPU-minutes."]}}